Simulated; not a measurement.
{"formula": "Ca2Pd3Al9", "space_group": "C2/c", "property": "Bader charges", "method": {"name": "r²SCAN, with Bader's analysis of the density", "program": "our DFT code", "known_error": "In our tests on over 100 crystals, our DFT code's and VASP's mean charges of an element differed by 0.01 e in the median, and by about 0.3 e at most, in perchlorates, where our DFT code's match a calculation with all the electrons."}, "notes": ["Sites are numbered by element in the order of the structure's list, and are given only where an element's atoms differ by 0.05 e or more.", "A Bader charge is not an oxidation state: in a salt it's usually smaller, and in an alloy it also counts how the atoms share the space.", "Our own script averages the atoms' charges, and gives any maximum of the density on a bond between two like atoms of a non-metal or metalloid to those atoms.", "Electrons between the atoms, as in an electride, count as an atom's unless the density has a maximum there."], "structure": {"cell": {"a": 13.26, "b": 7.611, "c": 10.486, "beta": 114.97}, "sites": [["Ca", "8f", 0.1686, 0.0832, 0.2494], ["Pd", "4c", 0.25, 0.25, 0], ["Pd", "8f", 0.0856, 0.2429, 0.5005], ["Al", "4e", 0, 0.3747, 0.25], ["Al", "8f", 0.0585, 0.0843, 0.9241], ["Al", "8f", 0.102, 0.3184, 0.7477], ["Al", "8f", 0.1011, 0.4157, 0.0547], ["Al", "8f", 0.2245, 0.4173, 0.4272]], "relaxed_in": "r²SCAN", "starting_structure": "a calculated one from the Alexandria database"}, "values": {"mean_charges_e": {"Ca": 1.27, "Pd": -3.49, "Al": 0.88}, "charges_of_unlike_sites_e": {"Al1": 0.69, "Al2": 0.97, "Al3": 0.65, "Al4": 1.05, "Al5": 0.95}, "mean_basin_volumes_Å3": {"Ca": 13.2, "Pd": 32.7, "Al": 12.8}}, "ground_state": {"method": "r²SCAN", "program": "our DFT code", "energy_above_hull_meV_per_atom": 0, "magnetic_order": "none"}, "run_times": {"this_property": ["Our DFT code, r²SCAN single point with Bader charges (28 atoms, 192 k-points): 51 s on 16 vCPUs (AMD EPYC)."]}}